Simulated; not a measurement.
{"formula": "Li3Y2AcS6", "space_group": "C2/m", "property": "Bader charges", "method": {"name": "r²SCAN, with Bader's analysis of the density", "program": "our DFT code", "known_error": "In our tests on over 100 crystals, our DFT code's and VASP's mean charges of an element differed by 0.01 e in the median, and by about 0.3 e at most, in perchlorates, where our DFT code's match a calculation with all the electrons."}, "notes": ["A Bader charge is not an oxidation state: in a salt it's usually smaller, and in an alloy it also counts how the atoms share the space.", "Our own script averages the atoms' charges, and gives any maximum of the density on a bond between two like atoms of a non-metal or metalloid to those atoms.", "The values leave out spin–orbit coupling.", "The remaining notes are on the crystal's structure and ground state.", "The gap in r²SCAN is typically 20 to 30% too narrow, by our tests."], "values": {"mean_charges_e": {"Li": 0.91, "Y": 2.03, "Ac": 2.05, "S": -1.47}, "mean_basin_volumes_Å3": {"Li": 4.1, "Y": 14.4, "Ac": 23.8, "S": 33.5}}, "structure": {"cell": {"a": 6.991, "b": 12.24, "c": 6.593, "beta": 109.28}, "sites": [["Li", "2a", 0, 0, 0], ["Li", "4g", 0, 0.3132, 0], ["Y", "4h", 0, 0.1655, 0.5], ["Ac", "2d", 0, 0.5, 0.5], ["S", "4i", 0.2226, 0, 0.7529], ["S", "8j", 0.2452, 0.1775, 0.2496]], "relaxed_in": "r²SCAN", "starting_structure": "a calculated one from the Alexandria database"}, "ground_state": {"method": "r²SCAN", "program": "our DFT code", "energy_above_hull_meV_per_atom": 53, "magnetic_order": "none"}, "run_times": {"this_property": ["Our DFT code, r²SCAN single point with Bader charges (12 atoms, 135 k-points): 27 s on 4 vCPUs (Intel Xeon)."]}}